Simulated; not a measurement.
{"material": "Mg(0001) on N-ended Ti₃AlN(111) (antiperovskite structure)", "family": "metal films on conducting carbides and nitrides", "design": {"metal": "Mg(0001)", "substrate": "Ti3AlN(111):N"}, "interface": "Mg(0001) on N-ended Ti₃AlN(111) (antiperovskite structure)", "metal_structure": "hcp", "model": "A clean film on a clean face, at 0 K. It is strained to a common cell with at least six of its atoms to a layer, and never to a smaller one or a multiple of that, even where the two lattices match, so it usually meets the face at many different sites. The work of adhesion is the work to part them, or twice the metal's surface energy if that is less. The contact angle follows from it by the Young–Dupré equation.", "method": "r²SCAN+rVV10 with PAW at 450 eV, in the DFT code. The learned potential PET-MAD searched for the face's reconstruction and the film's placing, and DFT relaxed the lowest that it found, with the ceramic's lower half held and the film's outer layers rigid. There is no dipole correction. Each material's crystal and surface energy, and an insulator's band edges, were calculated once beforehand, and aren't among this design's timed runs.", "check_against_measurements": {"summary": "The work of adhesion was compared with published wetting, mostly read at second hand (Samsonov 1980, Xiao 1996, Nicholas 1998, Frage 2002, and others). Nearly all is of liquid drops, whose works were divided by 0.78, the median ratio of the liquids' measured tensions to the calculated surface energies. Only six pairs on these crystals were scored, too few for a verdict. Changes between Ag, Cu, Co and Ni on TiN were 0.89 J/m² off, against 1.68 for predicting none. The one change of substrate was 2.7 J/m² off, against a single doubtful angle for Co on ZrN, so the least change is supported only for a change of metal. On TiN and TiC, Ag, Cu, Co and Sn came out 0.5 to 1.2 J/m² too high. Pairs that reacted in the laboratory or were disputed were left out, though some are allowed here, such as Co on TiC. The angle was not scored, and the height is unchecked. Those six are all on the rock salt structure. Two that were found later, Cu on Mo₂C and Ag on Ti₂SnC, were missed by 0.1 and 0.2 J/m². The second was calculated to wet fully, so its value is just twice silver's surface energy. The other structures are unchecked, as are films of Sb, Bi and compounds.", "properties": {"work of adhesion": {"bar": "missed, with an error in a change of 1.30 J/m² where at most 0.45 was allowed, on 4 independent changes where 8 were needed", "least_change_taken_as_resolved": "1.5 J/m²"}}}, "warnings": ["This face's ending names its highest atoms, or an ionic crystal's highest cation, which needn't make up its whole outer plane."], "caution": "Some of these results are doubtful; see the notes after them.", "work_of_adhesion_J_per_m2": 1.33, "work_to_part_J_per_m2": 1.97, "work_to_part_before_sides_relax_J_per_m2": 2.32, "work_to_part_by_PET_MAD_J_per_m2": 1.79, "given_back_as_sides_relax_J_per_m2": {"film": 0.06, "ceramic": 0.29}, "contact_angle_degrees": 0, "metal_surface_energy_J_per_m2": 0.66, "ceramic_surface_energy_mean_of_both_faces_J_per_m2": 2.46, "first_layer_above_highest_ceramic_atom_angstrom": 1.38, "first_layer_to_nearest_ceramic_atom": {"Mg–Ti": {"least_angstrom": 2.77, "mean_angstrom": 2.98, "film_atoms": 13, "film_atoms_near_the_least": 11, "near_means_within_angstrom": 0.35}, "Mg–Al": {"least_angstrom": 2.77, "mean_angstrom": 3.41, "film_atoms": 13, "film_atoms_near_the_least": 6, "near_means_within_angstrom": 0.35}, "Mg–N": {"least_angstrom": 2.03, "mean_angstrom": 2.64, "film_atoms": 13, "film_atoms_near_the_least": 7, "near_means_within_angstrom": 0.35}}, "in_the_top_angstrom_of_a_cell_of_the_bare_face": "1 N, 3 Ti and 1 Al", "area_angstrom2": 116.7, "film_principal_strains": [0.0113, 0.0113], "angle_as_laid_between_film_shortest_in_plane_bond_and_face_shortest_repeat_degrees": 13.9, "k_mesh": [3, 3, 1], "crystals": ["Ti₃AlN is indexed in Pm-3m, with a = 4.105 Å, as DFT relaxed it. It started from the Materials Project's entry mp-10675, which PET-MAD relaxed first."], "structure_relaxed_by_PET_MAD": {"cell_angstrom": [[11.61, 0.0, 0.0], [5.805, 10.054, 0.0], [0.0, 0.0, 28.637]], "elements": ["Ti", "Ti", "Ti", "Ti", "Ti", "Ti", "Ti", "Ti", "Ti", "Ti", "Ti", "Ti", "Al", "Al", "Al", "Al", "N", "N", "N", "N", "Ti", "Ti", "Ti", "Ti", "Ti", "Ti", "Ti", "Ti", "Ti", "Ti", "Ti", "Ti", "Al", "Al", "Al", "Al", "N", "N", "N", "N", "Ti", "Ti", "Ti", "Ti", "Ti", "Ti", "Ti", "Ti", "Ti", "Ti", "Ti", "Ti", "Al", "Al", "Al", "Al", "N", "N", "N", "N", "Ti", "Ti", "Ti", "Ti", "Ti", "Ti", "Ti", "Ti", "Ti", "Ti", "Ti", "Ti", "Al", "Al", "Al", "Al", "N", "N", "N", "N", "Mg", "Mg", "Mg", "Mg", "Mg", "Mg", "Mg", "Mg", "Mg", "Mg", "Mg", "Mg", "Mg", "Mg", "Mg", "Mg", "Mg", "Mg", "Mg", "Mg", "Mg", "Mg", "Mg", "Mg", "Mg", "Mg", "Mg", "Mg", "Mg", "Mg", "Mg", "Mg", "Mg", "Mg", "Mg", "Mg", "Mg", "Mg", "Mg", "Mg", "Mg", "Mg", "Mg", "Mg", "Mg", "Mg", "Mg", "Mg", "Mg", "Mg", "Mg", "Mg"], "positions_angstrom": [[5.802, 1.67, 5.724], [8.704, 6.698, 5.724], [11.606, 1.67, 5.724], [14.509, 6.698, 5.724], [7.253, 4.186, 5.719], [10.156, 9.213, 5.719], [13.058, 4.186, 5.719], [15.961, 9.213, 5.719], [4.349, 4.186, 5.721], [7.252, 9.213, 5.721], [10.154, 4.186, 5.721], [13.057, 9.213, 5.721], [2.9, 1.672, 5.5], [5.802, 6.699, 5.5], [8.705, 1.672, 5.5], [11.607, 6.699, 5.5], [5.803, 3.35, 6.836], [8.706, 8.377, 6.836], [11.608, 3.35, 6.836], [14.511, 8.377, 6.836], [2.902, 0.004, 8.025], [5.804, 5.032, 8.025], [8.706, 0.004, 8.025], [11.609, 5.032, 8.025], [4.348, 2.51, 8.024], [7.251, 7.537, 8.024], [10.153, 2.51, 8.024], [13.056, 7.537, 8.024], [1.455, 2.509, 8.024], [4.358, 7.536, 8.024], [7.26, 2.509, 8.024], [10.162, 7.536, 8.024], [17.413, 10.053, 7.974], [14.511, 5.026, 7.974], [11.608, 10.053, 7.974], [8.706, 5.026, 7.974], [2.902, 1.676, 9.207], [5.805, 6.703, 9.207], [8.707, 1.676, 9.207], [11.61, 6.703, 9.207], [2.887, 3.368, 10.372], [5.882, 8.373, 10.423], [8.704, 3.29, 10.461], [11.549, 8.385, 10.409], [1.408, 0.886, 10.375], [4.384, 5.853, 10.452], [7.228, 0.798, 10.374], [10.183, 5.774, 10.356], [4.32, 0.858, 10.441], [7.294, 5.843, 10.324], [10.13, 0.741, 10.376], [13.108, 5.887, 10.38], [5.806, 3.35, 10.417], [8.711, 8.413, 10.346], [11.602, 3.345, 10.386], [14.515, 8.36, 10.371], [17.441, 10.053, 11.64], [14.491, 4.985, 11.645], [11.59, 10.089, 11.647], [8.702, 5.017, 11.602], [5.882, 1.732, 12.857], [8.754, 6.842, 12.587], [11.443, 1.715, 12.735], [14.514, 6.54, 12.952], [7.168, 4.366, 12.802], [10.294, 9.275, 12.979], [12.955, 4.149, 12.819], [16.058, 9.2, 12.887], [4.291, 4.126, 12.865], [7.345, 9.372, 12.869], [9.97, 4.258, 12.994], [13.049, 9.174, 12.778], [2.918, 1.695, 12.75], [5.86, 6.78, 12.726], [8.654, 1.652, 12.732], [11.598, 6.647, 12.59], [5.809, 3.473, 14.043], [8.729, 8.303, 13.88], [11.522, 3.267, 13.934], [14.522, 8.328, 13.672], [10.939, 4.166, 15.701], [14.059, 4.933, 15.475], [14.724, 8.014, 15.642], [15.666, 11.06, 15.357], [17.05, 5.416, 15.249], [17.714, 8.686, 15.436], [18.708, 11.936, 15.215], [20.105, 6.224, 15.275], [20.675, 9.49, 15.575], [21.826, 12.489, 15.35], [23.242, 7.198, 15.314], [23.842, 10.181, 15.436], [19.184, 3.096, 15.306], [16.922, 12.285, 18.013], [14.229, 3.012, 17.901], [15.245, 6.121, 18.015], [16.05, 9.231, 18.034], [17.376, 3.771, 17.975], [18.318, 6.867, 17.878], [19.103, 10.006, 18.01], [20.484, 4.523, 17.966], [21.411, 7.604, 17.951], [22.233, 10.761, 18.0], [12.134, 5.408, 18.046], [12.884, 8.457, 18.01], [25.389, 11.495, 17.914], [10.683, 4.043, 20.574], [13.809, 4.816, 20.574], [14.702, 7.91, 20.574], [15.595, 11.003, 20.574], [16.935, 5.589, 20.574], [17.828, 8.683, 20.574], [18.721, 11.777, 20.574], [20.06, 6.363, 20.574], [20.953, 9.456, 20.574], [21.846, 12.55, 20.574], [23.186, 7.136, 20.574], [24.079, 10.23, 20.574], [19.167, 3.269, 20.574], [16.934, 12.292, 23.137], [14.255, 3.011, 23.137], [15.148, 6.105, 23.137], [16.042, 9.199, 23.137], [17.381, 3.785, 23.137], [18.274, 6.878, 23.137], [19.167, 9.972, 23.137], [20.507, 4.558, 23.137], [21.4, 7.652, 23.137], [22.293, 10.746, 23.137], [12.023, 5.332, 23.137], [12.916, 8.425, 23.137], [25.419, 11.519, 23.137]]}, "structure_relaxed_by_DFT": {"cell_angstrom": [[11.61, 0.0, 0.0], [5.805, 10.054, 0.0], [0.0, 0.0, 28.637]], "elements": ["Ti", "Ti", "Ti", "Ti", "Ti", "Ti", "Ti", "Ti", "Ti", "Ti", "Ti", "Ti", "Al", "Al", "Al", "Al", "N", "N", "N", "N", "Ti", "Ti", "Ti", "Ti", "Ti", "Ti", "Ti", "Ti", "Ti", "Ti", "Ti", "Ti", "Al", "Al", "Al", "Al", "N", "N", "N", "N", "Ti", "Ti", "Ti", "Ti", "Ti", "Ti", "Ti", "Ti", "Ti", "Ti", "Ti", "Ti", "Al", "Al", "Al", "Al", "N", "N", "N", "N", "Ti", "Ti", "Ti", "Ti", "Ti", "Ti", "Ti", "Ti", "Ti", "Ti", "Ti", "Ti", "Al", "Al", "Al", "Al", "N", "N", "N", "N", "Mg", "Mg", "Mg", "Mg", "Mg", "Mg", "Mg", "Mg", "Mg", "Mg", "Mg", "Mg", "Mg", "Mg", "Mg", "Mg", "Mg", "Mg", "Mg", "Mg", "Mg", "Mg", "Mg", "Mg", "Mg", "Mg", "Mg", "Mg", "Mg", "Mg", "Mg", "Mg", "Mg", "Mg", "Mg", "Mg", "Mg", "Mg", "Mg", "Mg", "Mg", "Mg", "Mg", "Mg", "Mg", "Mg", "Mg", "Mg", "Mg", "Mg", "Mg", "Mg"], "positions_angstrom": [[5.802, 1.67, 5.724], [8.704, 6.698, 5.724], [11.606, 1.67, 5.724], [14.509, 6.698, 5.724], [7.253, 4.186, 5.719], [10.156, 9.213, 5.719], [13.058, 4.186, 5.719], [15.961, 9.213, 5.719], [4.349, 4.186, 5.721], [7.252, 9.213, 5.721], [10.154, 4.186, 5.721], [13.057, 9.213, 5.721], [2.9, 1.672, 5.5], [5.802, 6.699, 5.5], [8.705, 1.672, 5.5], [11.607, 6.699, 5.5], [5.803, 3.35, 6.836], [8.706, 8.377, 6.836], [11.608, 3.35, 6.836], [14.511, 8.377, 6.836], [2.902, 0.004, 8.025], [5.804, 5.032, 8.025], [8.706, 0.004, 8.025], [11.609, 5.032, 8.025], [4.348, 2.51, 8.024], [7.251, 7.537, 8.024], [10.153, 2.51, 8.024], [13.056, 7.537, 8.024], [1.455, 2.509, 8.024], [4.358, 7.536, 8.024], [7.26, 2.509, 8.024], [10.162, 7.536, 8.024], [17.413, 10.053, 7.974], [14.511, 5.026, 7.974], [11.608, 10.053, 7.974], [8.706, 5.026, 7.974], [2.902, 1.676, 9.207], [5.805, 6.703, 9.207], [8.707, 1.676, 9.207], [11.61, 6.703, 9.207], [2.883, 3.401, 10.331], [5.908, 8.373, 10.416], [8.693, 3.271, 10.482], [11.53, 8.39, 10.394], [1.384, 0.931, 10.368], [4.424, 5.871, 10.474], [7.216, 0.802, 10.35], [10.195, 5.771, 10.353], [4.299, 0.882, 10.468], [7.319, 5.844, 10.301], [10.101, 0.727, 10.378], [13.112, 5.92, 10.375], [5.802, 3.356, 10.419], [8.709, 8.417, 10.363], [11.592, 3.348, 10.379], [14.516, 8.365, 10.386], [17.421, 10.068, 11.615], [14.511, 5.008, 11.611], [11.592, 10.094, 11.628], [8.694, 5.022, 11.594], [5.903, 1.722, 12.837], [8.78, 6.831, 12.594], [11.41, 1.715, 12.726], [14.525, 6.559, 12.917], [7.149, 4.367, 12.775], [10.285, 9.296, 12.948], [12.958, 4.182, 12.728], [16.068, 9.171, 12.85], [4.28, 4.108, 12.828], [7.366, 9.395, 12.786], [9.992, 4.266, 12.933], [13.068, 9.179, 12.724], [2.902, 1.714, 12.748], [5.878, 6.787, 12.749], [8.663, 1.653, 12.761], [11.604, 6.681, 12.597], [5.808, 3.453, 14.011], [8.719, 8.346, 13.844], [11.562, 3.346, 13.859], [14.518, 8.346, 13.663], [10.803, 4.119, 15.66], [14.0, 4.909, 15.416], [14.748, 7.932, 15.637], [15.618, 10.95, 15.38], [17.041, 5.397, 15.238], [17.758, 8.671, 15.371], [18.668, 11.969, 15.21], [20.087, 6.244, 15.286], [20.72, 9.512, 15.55], [21.826, 12.477, 15.332], [23.215, 7.184, 15.325], [23.886, 10.167, 15.405], [19.196, 3.091, 15.289], [16.937, 12.278, 17.979], [14.249, 3.009, 17.915], [15.238, 6.078, 18.0], [16.058, 9.213, 18.008], [17.392, 3.745, 17.963], [18.302, 6.859, 17.872], [19.102, 10.003, 17.982], [20.475, 4.52, 17.983], [21.395, 7.612, 17.938], [22.252, 10.749, 17.996], [12.106, 5.384, 17.992], [12.891, 8.436, 17.99], [25.4, 11.485, 17.92], [10.688, 4.045, 20.519], [13.813, 4.818, 20.519], [14.706, 7.912, 20.519], [15.6, 11.006, 20.519], [16.939, 5.592, 20.519], [17.832, 8.685, 20.519], [18.725, 11.779, 20.519], [20.065, 6.365, 20.519], [20.958, 9.459, 20.519], [21.851, 12.552, 20.519], [23.191, 7.138, 20.519], [24.084, 10.232, 20.519], [19.172, 3.272, 20.519], [16.939, 12.295, 23.082], [14.26, 3.014, 23.082], [15.153, 6.107, 23.082], [16.046, 9.201, 23.082], [17.386, 3.787, 23.082], [18.279, 6.881, 23.082], [19.172, 9.974, 23.082], [20.511, 4.56, 23.082], [21.404, 7.654, 23.082], [22.298, 10.748, 23.082], [12.027, 5.334, 23.082], [12.92, 8.428, 23.082], [25.423, 11.521, 23.082]]}, "work_of_adhesion_is_capped": "The calculated work to part is larger than the metal's own work of cohesion, so the work of adhesion is the latter. The work to part is the interface's, and a margin of under about 0.1 J/m² doesn't settle which would break first.", "notes_on_the_results": {"warnings": ["The ceramic's top, from which the height is taken, is at its highest N, and 0.35 Å above the bare face's. Of the atoms in its outer 1 Å, 3 of 4 N have risen by 0.19 to 0.35 Å, 1 of 12 Ti has risen by 0.11 Å, 4 of 12 Ti have sunk by 0.11 to 0.25 Å and 1 of 4 Al has sunk by 0.12 Å. The rest have kept their heights within 0.1 Å."]}, "run_times": ["search of a film's placings with PET-MAD (132 atoms): 88 s on 16 vCPUs (AMD EPYC).", "r²SCAN+rVV10 relaxation of a slab, 5 runs (52 to 132 atoms): 79 to 522 s each on 16 vCPUs (AMD EPYC)."]}